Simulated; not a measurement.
{"formula": "LiV3O8", "space_group": "P2_1/m", "property": "the optical frequencies, with the atoms that move in each", "method": {"name": "lattice dynamics at Γ, starting from the crystal as relaxed in HSE06", "program": "our DFT code", "run_in": "HSE06", "as_run": ["Our DFT code calculated the vibrations at Γ by perturbation theory in HSE06, for the relaxed crystal. The force constants come from a coarser k-mesh than usual, and are corrected by the change that r²SCAN shows between the two."], "in_general": "The harmonic frequencies at the zone centre of the primitive cell are calculated in the ground state's own method and magnetic order, for a metal or an insulator. They leave out the longitudinal shift, anharmonicity and the rest of the zone, so they can't show that a crystal is stable. Against 15 or more crystals' measurements, r²SCAN's and HSE06's highest frequency was typically 2 or 3% off, more if soft. Our DFT code gives the force constants, or VASP the forces on displaced atoms, from which our own scripts take them. The scripts impose the crystal's symmetry and the acoustic sum rule, and find the modes.", "caveats": ["Those differ slightly, which adds to the error of any difference between the runs, and can by itself fail a check."]}, "notes": ["Our DFT code calculated the vibrations at Γ by perturbation theory in HSE06, for the relaxed crystal. The force constants come from a coarser k-mesh than usual, and are corrected by the change that r²SCAN shows between the two."], "caution": "Some of these results are doubtful; see the notes after them.", "structure": {"cell": {"a": 6.781, "b": 3.543, "c": 11.758, "beta": 105.08}, "sites": [["Li", "2e", 0.177, 0.25, 0.1812], ["V", "2e", 0.6935, 0.25, 0.0372], ["V", "2e", 0.7305, 0.25, 0.3096], ["V", "2e", 0.8757, 0.25, 0.5826], ["O", "2e", 0.0498, 0.25, 0.4268], ["O", "2e", 0.1825, 0.25, 0.6752], ["O", "2e", 0.3945, 0.25, 0.9614], ["O", "2e", 0.5066, 0.25, 0.2272], ["O", "2e", 0.678, 0.25, 0.4535], ["O", "2e", 0.7732, 0.25, 0.6888], ["O", "2e", 0.8178, 0.25, 0.9392], ["O", "2e", 0.8649, 0.25, 0.1716]], "relaxed_in": "HSE06", "starting_structure": "a calculated one from the Materials Project"}, "values": {"lowest_optical_vibration_at_Γ_in_cm⁻¹": -69, "highest_vibration_at_Γ_without_the_longitudinal_shift_in_cm⁻¹": 1115}, "notes_on_the_results": {"notes": ["Optical vibrations at Γ in cm⁻¹, each with the element that has the largest share of its kinetic energy: 69i (96% Li), 67i (94% Li), 66 (77% V), 72 (59% O), 75 (68% V), 79 (50% V), 99 (70% V), 113 (61% V), 139 (73% V), 141 (46% O), 144 (49% O), 171 (72% Li), 173 (50% Li), 176 (61% V), 203 (46% O), 206 (69% O), 217 (84% O), 219 (61% O), 225 (56% O), 234 (65% O), 250 (72% O), 252 (89% O), 255 (71% Li), 260 (84% O), 261 (75% O), 262 (60% O), 267 (59% Li), 268 (77% O), 274 (77% O), 276 (71% O), 279 (85% O), 293 (76% O), 297 (57% O), 298 (65% O), 314 (70% O), 322 (77% O), 324 (90% O), 324 (94% O), 327 (91% O), 336 (79% O), 347 (68% O), 397 (84% O), 399 (86% O), 456 (96% O), 458 (95% O), 459 (89% O), 491 (96% O), 495 (86% O), 499 (89% O), 509 (79% O), 530 (84% O), 542 (85% O), 562 (100% O), 590 (73% O), 624 (69% O), 629 (99% O), 653 (64% O), 666 (99% O), 742 (87% O), 752 (80% O), 760 (97% O), 849 (73% O), 874 (82% O), 1015 (75% O), 1035 (75% O), 1053 (75% O), 1054 (75% O), 1097 (73% O), 1115 (74% O). In a polar crystal these are the transverse frequencies.", "An imaginary frequency means that in HSE06 the crystal would distort along that vibration. Moving the atoms along the vibration at 69i cm⁻¹ would lower the space group to P-1.", "With an imaginary vibration, no element's frequency in step with its copies is given, nor the root mean square of all."], "on_the_method": {"caveats": ["An imaginary frequency means that in HSE06 the crystal would distort along that vibration."]}}, "run_times": {"this_calculation": ["Our DFT code, HSE06 DFPT Γ-point phonons with their ground state (24 atoms, 18 k-points): 69 min on 16 vCPUs (Intel Xeon).", "Our DFT code, r²SCAN DFPT Γ-point phonons with their ground state (24 atoms, 18 k-points): 14 min on 16 vCPUs (Intel Xeon).", "Our DFT code, r²SCAN DFPT Γ-point phonons with their ground state (24 atoms, 60 k-points): 82 s on 16 vCPUs (Intel Xeon).", "Together these used 23 vCPU-hours."]}}